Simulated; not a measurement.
{"formula": "TiSnO3", "space_group": "P2_1/m", "property": "point defect", "of": {"defect": "Sn vacancy"}, "method": {"name": "HSE06 supercell at one k-point, with the atoms held where r²SCAN+rVV10 left them after a search in PBEsol, and corrected for its size", "program": "VASP 6.6.1, with our DFT code for the band gap and the permittivities, and pydefect 0.10.1 for the correction"}, "notes": ["Charges from +2 to −2 were calculated, in a supercell of 60 atoms whose images lie 9.6 Å apart. There, at one mean-value k-point, away from Γ, VASP relaxed 21 defect structures with PBEsol, and then, with r²SCAN+rVV10, the best at each charge that the defect held. A relaxation stops, often at its first step in the second functional, once it is predicted to gain under 4 meV more in the first or 8 meV in the second, and that gain is counted. One that runs out of steps may have up to 50 meV left. The size correction (after Kumagai and Oba) uses a static permittivity of 11 to 38 by axis.", "VASP then ran HSE06 on six of the defect's structures and on the perfect cell, with the atoms held. Those are the states that were stable in r²SCAN or might become so, and the hybrid hasn't tested any other charge. The valence-band top is the perfect cell's highest level, moved by r²SCAN's step from its k-point to the true top, and the gap of 3.1 eV is HSE06's by our DFT code. These values leave out spin–orbit coupling, which hardly changes the ground state's gap.", "At a charge of 0 or above, the vacancy's holes can bond the anions around it in many ways. So further starting structures brought those anions together, or moved one towards the empty site. The most promising new structures, if any, were also relaxed in r²SCAN+rVV10, and count where it finds them clearly lower. A still lower one isn't ruled out.", "In such a compound of Ti, HSE06's gap may be too wide as well as too narrow, and the levels' depths err with it.", "The remaining notes are on the crystal's structure and ground state.", "The gap in r²SCAN+rVV10 is typically 20 to 30% too narrow, by our tests."], "caution": "Some of these results are doubtful; see the notes after them.", "values": {"host_band_gap_eV": 3.09, "stable_charges": null, "transition_levels": [{"charges": "+2/0", "above_valence_band_eV": null, "below_conduction_band_eV": null}, {"charges": "0/-2", "above_valence_band_eV": 0.94, "below_conduction_band_eV": 2.14}]}, "structure": {"cell": {"a": 6.151, "b": 3.658, "c": 6.702, "beta": 111.4}, "sites": [["Ti", "2e", 0.0178, 0.25, 0.1936], ["Sn", "2e", 0.4196, 0.25, 0.7225], ["O", "2e", 0.0532, 0.25, 0.902], ["O", "2e", 0.3091, 0.25, 0.3865], ["O", "2e", 0.8059, 0.25, 0.3269]], "relaxed_in": "r²SCAN+rVV10", "starting_structure": "a calculated one from the Alexandria database"}, "ground_state": {"method": "r²SCAN+rVV10", "program": "our DFT code", "energy_above_hull_meV_per_atom": 68, "magnetic_order": "none"}, "notes_on_the_results": {"notes": ["The study in r²SCAN has these doubts. At a charge of +2, but for the move of the valence-band top to HSE06's, holes are bound hardly more deeply than in the perfect crystal, if at all, and may lie on the host. So that charge isn't counted. Whether a charge more positive than 0 is stable isn't known, since that turns on an energy that this method can't give. The hybrid ran only on its structures, so a level beside a charge of +2 isn't settled here either.", "As the Fermi level rises through the gap, the defect's charge seems to go from +2 to 0, then −2. (+2/0) isn't settled, and came out 0.48 eV above the valence-band top and 2.60 eV below the conduction-band bottom. It takes more than one electron at once (negative U), and there the charge +1 lies 0.12 eV higher. (0/−2) lies 0.94 eV above the valence-band top and 2.14 eV below the conduction-band bottom. It takes more than one electron at once (negative U), and there the charge −1 lies 0.30 eV higher.", "Counting from the valence-band top, the study from r²SCAN+rVV10's energies, in the same gap, has (+2/0) at 0.42 eV; (0/−2) at 0.82 eV. Not all of that study's levels are settled.", "At a charge of −2, its 3 nearest O (at first 2.10 to 2.25 Å away) move about 0.25 Å outwards. At a charge of 0, its 3 nearest O (at first 2.10 to 2.25 Å away) move by 0.2 to 0.5 Å outwards. At a charge of +2, its 3 nearest O (at first 2.10 to 2.25 Å away) move by 0.2 to 0.4 Å outwards.", "The remaining notes are on the crystal's structure and ground state.", "Another structure of this formula, one from the Materials Project in space group R-3, lies 41 meV per atom below the crystal."], "on_the_method": {"known_error": "This sort of defect wasn't checked systematically, but donors' levels deeper than 0.1 eV were 0.3 eV from measured ones on average, and anion vacancies' 0.5 eV."}}, "run_times": {"this_property": ["Our DFT code, r²SCAN single point, 2 runs (10 atoms): 5 s (80 k-points) and 7 s (270 k-points) on 4 vCPUs (AMD EPYC).", "Our DFT code, r²SCAN single point with band energies, 2 runs (10 atoms, 80 k-points): 5 s (bands at 19 k-points) and 9 s (bands at 138 k-points) on 4 vCPUs (AMD EPYC).", "Our DFT code, HSE06 single point with band energies (10 atoms, 80 k-points, bands at 5 k-points): 61 s on 16 vCPUs (AMD EPYC).", "Our DFT code, r²SCAN single point with band energies (10 atoms, 128 k-points, bands at 4 k-points): 8 s on 4 vCPUs (AMD EPYC).", "Our DFT code, r²SCAN DFPT Γ-point phonons, permittivity and Born charges with their ground state (10 atoms, 96 k-points, further k-points of its own for the field's response): 33 s on 16 vCPUs (Intel Xeon).", "pydefect, finite-size charge corrections, 32 runs: 2 to 6 s each on 4 vCPUs, summing to 82 s.", "Its runs, timed or not, include those on the perfect crystal, and the semilocal search for the defect's structures."]}}